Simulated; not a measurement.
{"formula": "Rb3Ag2F9", "space_group": "P-3m1", "property": "Bader charges", "method": {"name": "r²SCAN, with Bader's analysis of the density", "program": "our DFT code", "known_error": "In our tests on over 100 crystals, our DFT code's and VASP's mean charges of an element differed by 0.01 e in the median, and by about 0.3 e at most, in perchlorates, where our DFT code's match a calculation with all the electrons."}, "notes": ["A Bader charge is not an oxidation state: in a salt it's usually smaller, and in an alloy it also counts how the atoms share the space.", "Our own script averages the atoms' charges, and gives any maximum of the density on a bond between two like atoms of a non-metal or metalloid to those atoms.", "The remaining notes are on the crystal's structure and ground state.", "r²SCAN can choose the wrong magnetic order, or give one to a crystal that really has none."], "caution": "The crystal's structure or ground state is in some doubt; see the notes after the results.", "values": {"mean_charges_e": {"Rb": 0.92, "Ag": 1.52, "F": -0.64}, "mean_basin_volumes_Å3": {"Rb": 24.9, "Ag": 12.2, "F": 15.5}}, "structure": {"cell": {"a": 6.042, "c": 7.615}, "sites": [["Rb", "1a", 0, 0, 0], ["Rb", "2d", "1/3", "2/3", 0.3649], ["Ag", "2d", "1/3", "2/3", 0.8426], ["F", "3e", 0.5, 0, 0], ["F", "6i", 0.1746, 0.8254, 0.6906]], "relaxed_in": "r²SCAN", "starting_structure": "a calculated one from the Alexandria database"}, "ground_state": {"method": "r²SCAN", "program": "our DFT code", "energy_above_hull_meV_per_atom": 26, "magnetic_order": "antiferromagnetic"}, "notes_on_the_results": {"notes": ["The remaining notes are on the crystal's structure and ground state.", "Without a U, the gap in r²SCAN of a compound with moments on an open d shell can be several times too narrow."]}, "run_times": {"this_property": ["Our DFT code, r²SCAN single point with Bader charges (14 atoms, 144 k-points, spin-polarised): 91 s on 4 vCPUs (Intel Xeon)."]}}